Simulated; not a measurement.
{"formula": "Fe3Cr2Sb(PO4)6", "space_group": "P1", "property": "Mössbauer parameters", "of": {"nucleus": "121Sb"}, "method": {"name": "r²SCAN", "program": "dft", "known_error": "In our tests its isomer shifts missed 16 measured ones by 0.5 mm/s on average, and its quadrupole couplings missed 83 measured ones of various elements, three of them Sb's, by 10% in the median."}, "notes": ["The parameters are for atoms at rest. Velocities are for the γ ray of 37.13 keV. They are calculated without the U, on the structure and in the magnetic order that r²SCAN+U gave. The coupling is eQVzz, for the ground level's tabulated quadrupole moment Q of −543 mb (Stone, IAEA, INDC(NDS)-0833, 2021).", "The hyperfine field rests on the calculated magnetic order, leaves out its orbital and dipolar parts, and isn't given as a value. At Sb in Pd₂MnSb it was 15% too large (Phys. Rev. C 13, OSTI 7362589).", "The isomer shift is against InSb, from the density at the nucleus by a straight line that is fitted to the measured shifts of 16 sites. In our tests that line put InSb itself at +0.47 mm/s, and not at zero. How well it ranks similar crystals hasn't been tested.", "Spin–orbit coupling is left out, which can move the gradients at and beside Sb. In our tests it moved some heavy elements' by next to nothing, and Bi's in Bi₂Se₃ by over half.", "The gradients are those of the magnetic state, whose order, uneven filling of the orbitals or slight distortion can give a site a gradient or an asymmetry that the structure's symmetry forbids.", "The remaining notes are on the crystal's structure and ground state.", "In our tests on oxides, the gap in r²SCAN with a U missed measured ones by 0.5 eV on average, and was about as often too wide as too narrow.", "r²SCAN+U can choose the wrong magnetic order, or give one to a crystal that really has none.", "With a U, an order of the d orbitals can distort a crystal far more than it really does."], "caution": "The crystal's structure or ground state is in some doubt; see the notes after the results.", "values": {"sites": {"Sb": {"isomer_shift_mm_per_s": 9.33, "quadrupole_coupling_mm_per_s": 1.87, "Vzz_1e21_V_per_m2": -4.26, "asymmetry": 0.38, "Vzz_axis": "towards a neighbouring O", "contact_hyperfine_field_T": null}}}, "structure": {"cell": {"a": 8.466, "b": 8.482, "c": 8.594, "alpha": 91.69, "beta": 118.26, "gamma": 119.34}, "sites": [["Fe", "1a", 0, 0, 0], ["Fe", "1a", 0.0039, 0.4998, 0.5036], ["Fe", "1a", 0.585, 0.2127, 0.7972], ["Cr", "1a", 0.2854, 0.8624, 0.1448], ["Cr", "1a", 0.2937, 0.3571, 0.649], ["Sb", "1a", 0.5815, 0.7134, 0.2933], ["P", "1a", 0.0885, 0.3968, 0.8988], ["P", "1a", 0.0885, 0.9092, 0.6869], ["P", "1a", 0.5017, 0.3098, 0.4028], ["P", "1a", 0.5043, 0.8045, 0.616], ["P", "1a", 0.7826, 0.1067, 0.1861], ["P", "1a", 0.806, 0.6055, 0.1088], ["O", "1a", 0.1061, 0.7498, 0.6369], ["O", "1a", 0.107, 0.9185, 0.8724], ["O", "1a", 0.1185, 0.2468, 0.9691], ["O", "1a", 0.1284, 0.4163, 0.7414], ["O", "1a", 0.2628, 0.1075, 0.704], ["O", "1a", 0.2721, 0.6, 0.0686], ["O", "1a", 0.3216, 0.6059, 0.5902], ["O", "1a", 0.3267, 0.1188, 0.236], ["O", "1a", 0.4616, 0.3024, 0.5598], ["O", "1a", 0.4723, 0.7872, 0.4176], ["O", "1a", 0.4776, 0.4704, 0.3349], ["O", "1a", 0.483, 0.9663, 0.6505], ["O", "1a", 0.6009, 0.9387, 0.2105], ["O", "1a", 0.6287, 0.4475, 0.9179], ["O", "1a", 0.6505, 0.1552, 0.0307], ["O", "1a", 0.6784, 0.6722, 0.1436], ["O", "1a", 0.7193, 0.84, 0.763], ["O", "1a", 0.7237, 0.3559, 0.4707], ["O", "1a", 0.8689, 0.8743, 0.5258], ["O", "1a", 0.8763, 0.367, 0.8453], ["O", "1a", 0.8914, 0.0333, 0.1409], ["O", "1a", 0.9153, 0.5463, 0.2662], ["O", "1a", 0.9546, 0.2638, 0.3782], ["O", "1a", 0.985, 0.7729, 0.0955]], "relaxed_in": "r²SCAN+U (U = 2.5 eV on Fe and 1 eV on Cr)", "starting_structure": "a calculated one from the Materials Project"}, "ground_state": {"method": "r²SCAN+U", "program": "dft", "energy_above_hull_meV_per_atom": 91, "magnetic_order": "ferrimagnetic"}, "notes_on_the_results": {"notes": ["At Sb the calculation gives a contact hyperfine field of +17.2 T, counted as positive along the crystal's net spin moment.", "By Löwdin's projections, Sb's valence shell holds 0.93 s and 1.67 p electrons, of which the p orbital along the axis of Vzz holds 0.56 electrons, and the two across it 0.56 each on average. These counts move charge from anions to cations, so they compare only between sites with like neighbours, and to about 0.03 electron. In our tests an imbalance of under 0.2 electron followed the gradient poorly. In a few test crystals an s electron was worth about −19 mm/s of shift, and a p electron +1.", "The remaining notes are on the crystal's structure and ground state.", "The crystal's relaxation began in space group R3 with 36 atoms in the primitive cell, and didn't keep that symmetry.", "The electrons with a U may settle in several states, and this is the lowest that a search found in this cell."]}, "run_times": {"this_property": ["r²SCAN single point, 3 runs (36 atoms, spin-polarised): from 60 s (3×3×3 k-mesh) to 5.0 min (5×5×5 k-mesh) on 16 vCPUs (AMD EPYC), summing to 11 min.", "r²SCAN single point with electric field gradients (36 atoms, 5×5×5 k-mesh, spin-polarised): 3.8 min on 16 vCPUs (AMD EPYC).", "Together these used 3.8 vCPU-hours."]}}